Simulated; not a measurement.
{"formula": "Rb3UNp2S6", "space_group": "C2/m", "property": "electric field gradients and quadrupole couplings", "method": {"name": "r²SCAN+rVV10", "program": "dft", "known_error": "In our tests on 74 crystals, none a known magnet or with a U, 83 quadrupole couplings lay typically 10% from the measured ones, but small ones can be far off, and in four salts with nearly degenerate d orbitals Fe's Mössbauer splittings were mostly 1.6 to 3 times too large."}, "notes": ["The gradients are for atoms at rest. Vzz is the tensor's principal value of largest size. A coupling is the size of eQVzz/h, for the isotope's tabulated quadrupole moment Q (Stone, IAEA, INDC(NDS)-0833, 2021). A site's number counts its element's sites in the structure's order.", "Spin–orbit coupling is left out, which can move the gradients at and beside U and Np. In our tests it moved some heavy elements' by next to nothing, and Bi's in Bi₂Se₃ by over half.", "The remaining notes are on the crystal's structure and ground state.", "A partly filled 5f shell has several states in r²SCAN, and a calculation can end in one that is up to 0.1 eV per atom above the lowest, with another gap and another ranking of the magnetic orders.", "The ground state's moments on uranium and neptunium are the spins alone, without the orbital moments that spin–orbit coupling brings. The real moments on uranium and neptunium, and their order, may be quite different, or they may vanish.", "r²SCAN puts the filled 5f levels of uranium and neptunium too high and the empty ones too low, so the real gap may be much wider than r²SCAN's.", "With spin–orbit coupling a gap in r²SCAN+rVV10 is usually too narrow, so it needn't be nearer the real one than the gap without.", "r²SCAN+rVV10 can choose the wrong magnetic order, or give one to a crystal that really has none."], "caution": "The crystal's structure or ground state is in some doubt; see the notes after the results.", "structure": {"cell": {"a": 7.199, "b": 12.478, "c": 8, "beta": 107.46}, "sites": [["Rb", "2a", 0, 0, 0], ["Rb", "4g", 0, 0.3326, 0], ["U", "2d", 0, 0.5, 0.5], ["Np", "4h", 0, 0.1665, 0.5], ["S", "4i", 0.2339, 0, 0.6981], ["S", "8j", 0.232, 0.3338, 0.698]], "relaxed_in": "r²SCAN+rVV10", "starting_structure": "a calculated one from the Alexandria database"}, "values": {"sites": {"Rb1": {"Vzz_1e21_V_per_m2": -5.76, "asymmetry": 0.01, "Vzz_axis": "at 45° to its shortest bond (to S)", "isotope": "87Rb", "quadrupole_coupling_size_MHz": 18.6, "highest_NQR_line_MHz": 9.3}, "Rb2": {"Vzz_1e21_V_per_m2": -5.76, "asymmetry": 0.03, "Vzz_axis": "at 46° to its shortest bond (to S)", "isotope": "87Rb", "quadrupole_coupling_size_MHz": 18.6, "highest_NQR_line_MHz": 9.3}, "U": {"Vzz_1e21_V_per_m2": null}, "Np": {"Vzz_1e21_V_per_m2": null}, "S1": {"Vzz_1e21_V_per_m2": -0.31, "asymmetry": 0.63, "isotope": "33S", "quadrupole_coupling_size_MHz": 0.521, "highest_NQR_line_MHz": 0.277}, "S2": {"Vzz_1e21_V_per_m2": -0.31, "asymmetry": 0.52, "isotope": "33S", "quadrupole_coupling_size_MHz": 0.524, "highest_NQR_line_MHz": 0.274}}}, "ground_state": {"method": "r²SCAN+rVV10", "program": "dft", "energy_above_hull_meV_per_atom": 0, "magnetic_order": "ferromagnetic", "kind_of_order_is_decided_in_this_method": false}, "notes_on_the_results": {"notes": ["In 10²¹ V/m², Vzz comes out as +11.4 (asymmetry 0.04) at U and +14.5 (asymmetry 0.17) at Np. That isn't given as a value, since the f shell may be partly filled, and this calculation can't be relied on for which of its orbitals are filled.", "The gradients are those of the magnetic state, whose order, uneven filling of the orbitals or slight distortion can give a site a gradient or an asymmetry that the structure's symmetry forbids. Where it makes a site's atoms differ, the largest is given. Vzz runs from −0.31 to +0.16 at S1 and from −0.31 to +0.18 at S2. An NQR line leaves out the hyperfine field of that order, which would split it.", "The remaining notes are on the crystal's structure and ground state.", "A distortion to a lower symmetry shifts atoms by up to 0.01 Å, which is averaged out in the structure that is given."]}, "run_times": {"this_property": ["r²SCAN+rVV10 single point with electric field gradients (24 atoms, 75 k-points, spin-polarised): 20 min on 32 vCPUs (Intel Xeon)."]}}